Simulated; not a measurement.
{"material": "amorphous Nb₁O₁.₅₂N₀.₆₅ on monolayer MoTe₂", "family": "amorphous insulators on monolayer channels", "design": {"channel": "MoTe2", "host": "Nb", "guest": null, "share": 0.5, "nitrogen": 0.3}, "what": "one periodic stack of amorphous Nb₁O₁.₅₂N₀.₆₅ and monolayer MoTe₂, with two interfaces", "formula": "Mo12Nb44H8N30O69Te24", "method": "A stack is periodic, with one perfect trigonal prismatic sheet of 12 formula units between the two faces of a film of the insulator. The film was melted and quenched alone by the learned potential PET-MAD, with every mass set to 25 u, and four hydrogens on each face, which extra anions balance (two H₂O in an oxide). Restraints kept it within 21 Å, the anions apart, and each hydrogen on an anion near its face. That potential, with D3's dispersion, laid the sheet on the film and set the stack's height. Then r²SCAN+rVV10 relaxed its atoms for up to about eight steps at Γ, and r²SCAN at one other k-point lined up the sheet and the film's middle by the potentials at their atoms. The insulator's edges are medians over 6 cells of the glass alone, which PET-MAD quenched and r²SCAN relaxed. They are from PBE0 with 1/ε∞ of exact exchange, in one snapshot of PET-MAD's zero-point and 300 K vibrations. The sheet is cut from the 2H crystal, as r²SCAN+rVV10 relaxes that. Its edges are the free sheet's in HSE06, each moved as spin–orbit coupling moves r²SCAN's. The code is our DFT code, but for the crystal, the spin–orbit shifts and the glass's ε∞, which are VASP's.", "check_against_measurements": {"summary": "This method failed its check, against 20 barriers for holes by photoemission on MoS₂ and WS₂ of one or more layers. A change of insulator was 1.31 eV off (root mean square), where 0.5 was allowed and predicting no change gives 1.28. The values were 1.0 eV off, and the worst, one each of TiO₂ and ZnO, 2.5 eV. Three changes of channel on silica were 0.95 eV off, against 0.57. Six conduction edges by internal photoemission were from 0.4 eV too low to 1.4 eV too high. These figures are from before hydrogen was tethered to the anions in the melt. The channel's gap, which the barrier for electrons subtracts, is unchecked, as are the density, the permittivity and the bonds.", "properties": {}}, "caveats": ["The barriers rest on the dipoles of the film's faces, which the potential and the assumed amount of hydrogen set, and the standard errors leave that out. The potential feels no long-range field, and nothing keeps a film unpolarised. So a stack's barriers are for the film's middle, between faces whose own can differ by 2 eV. An insulator that is grown on a sheet may meet it quite differently, and its screening of the sheet's gap isn't included.", "A stack has a gap if r²SCAN gives it over 0.3 eV at its one k-point. The others are averaged in, and the mean is unsound if they are the majority.", "By our own rule, a cell is partly crystallised if its cations' strongest Bragg peak is over half a perfect crystal's. Glassy ones have 0.15 to 0.4 of it, and some lie between.", "The hybrid's gaps of these glasses can miss those of real films by about 2 eV either way. Silica's is 9.9 eV against a measured 8.9 (Afanas'ev and Stesmans, 2000).", "The quick quench leaves defects in some films, such as molecules of water, or silicon with under four anions."], "this_stack": {"electron_barrier_ev": -0.556, "hole_barrier_ev": 2.787, "r2scan_gap_at_one_k_point_ev": 0.41}, "mean_of_all_stacks": {"electron_barrier_ev": -0.351, "hole_barrier_ev": 2.582, "percent_with_a_gap": 81.25}, "partly_crystallised": false, "strongest_bragg_peak_of_the_cations": 0.305, "closest_pair_across_without_hydrogen": {"atoms": "Te–O", "angstrom": 3.03}, "hydrogens_on_no_anion": 0, "oxygens_with_two_or_more_hydrogens": 0, "quench_ps": 14.7, "structure_from_learned_potential": {"lattice_angstrom": [[12.271, 0.0, 0.0], [-6.135, 10.627, 0.0], [0.0, 0.0, 25.727]], "sites_fractional": [["Mo", 0.1595, 0.6567, 0.068], ["Te", 0.8255, 0.3216, 0.9987], ["Te", 0.8245, 0.3186, 0.1394], ["Mo", 0.3261, 0.9882, 0.0677], ["Te", 0.9887, 0.6492, 0.0003], ["Te", 0.9927, 0.6547, 0.1388], ["Mo", 0.159, 0.1546, 0.068], ["Te", 0.8242, 0.8179, 0.9985], ["Te", 0.8269, 0.8215, 0.1387], ["Mo", 0.3265, 0.4876, 0.0685], ["Te", 0.9925, 0.156, 0.999], ["Te", 0.9917, 0.1528, 0.1376], ["Mo", 0.4927, 0.8212, 0.0682], ["Te", 0.159, 0.488, 0.9989], ["Te", 0.1605, 0.4923, 0.1367], ["Mo", 0.4916, 0.3206, 0.0697], ["Te", 0.1574, 0.9869, 0.9981], ["Te", 0.1583, 0.9864, 0.1366], ["Mo", 0.6594, 0.6539, 0.0698], ["Te", 0.3263, 0.3206, 0.9987], ["Te", 0.3233, 0.3196, 0.1392], ["Mo", 0.8256, 0.9865, 0.068], ["Te", 0.4939, 0.654, 0.9992], ["Te", 0.4919, 0.6549, 0.1389], ["Mo", 0.6592, 0.1542, 0.0685], ["Te", 0.326, 0.8217, 0.9979], ["Te", 0.3263, 0.8226, 0.138], ["Mo", 0.8238, 0.4852, 0.0704], ["Te", 0.4933, 0.156, 0.9987], ["Te", 0.4917, 0.1529, 0.1386], ["Mo", 0.9908, 0.8191, 0.068], ["Te", 0.6586, 0.4865, 0.0003], ["Te", 0.6576, 0.487, 0.1404], ["Mo", 0.9917, 0.3218, 0.0688], ["Te", 0.66, 0.9878, 0.9982], ["Te", 0.6593, 0.987, 0.1379], ["Nb", 0.8878, 0.3218, 0.4162], ["O", 0.9017, 0.9614, 0.2885], ["O", 0.062, 0.3694, 0.4351], ["Nb", 0.7977, 0.4432, 0.3343], ["O", 0.5187, 0.0507, 0.581], ["O", 0.6911, 0.2807, 0.552], ["N", 0.1545, 0.3198, 0.6299], ["N", 0.4249, 0.9707, 0.6871], ["O", 0.7752, 0.1567, 0.3968], ["Nb", 0.8062, 0.2329, 0.7257], ["Nb", 0.4471, 0.1655, 0.4098], ["O", 0.2099, 0.0495, 0.2505], ["N", 0.7707, 0.3999, 0.4049], ["Nb", 0.7843, 0.7245, 0.7445], ["Nb", 0.087, 0.3025, 0.7008], ["O", 0.2992, 0.0125, 0.5493], ["Nb", 0.658, 0.0972, 0.3384], ["Nb", 0.9925, 0.4422, 0.6158], ["Nb", 0.2525, 0.7475, 0.4371], ["O", 0.8399, 0.5732, 0.8939], ["Nb", 0.9638, 0.6914, 0.5208], ["O", 0.1821, 0.5618, 0.6289], ["O", 0.8283, 0.9683, 0.7934], ["O", 0.899, 0.6398, 0.3276], ["O", 0.5389, 0.5818, 0.5153], ["O", 0.0084, 0.6317, 0.7961], ["O", 0.9347, 0.7577, 0.5831], ["Nb", 0.2489, 0.3568, 0.2889], ["O", 0.0777, 0.8828, 0.8129], ["N", 0.1647, 0.87, 0.6515], ["O", 0.8496, 0.4548, 0.6133], ["O", 0.8029, 0.7896, 0.3742], ["O", 0.389, 0.8993, 0.4592], ["Nb", 0.5641, 0.4319, 0.6884], ["O", 0.7124, 0.2608, 0.3158], ["Nb", 0.6665, 0.3535, 0.7906], ["Nb", 0.6891, 0.426, 0.585], ["O", 0.7171, 0.0028, 0.6056], ["N", 0.4003, 0.4025, 0.6544], ["O", 0.6575, 0.9264, 0.3607], ["O", 0.3187, 0.5515, 0.5629], ["O", 0.1884, 0.2005, 0.7148], ["N", 0.9614, 0.3543, 0.6847], ["O", 0.9039, 0.2617, 0.5888], ["O", 0.3069, 0.0609, 0.7666], ["Nb", 0.9009, 0.5311, 0.7373], ["Nb", 0.9318, 0.0821, 0.8448], ["Nb", 0.3617, 0.574, 0.3866], ["N", 0.6106, 0.4238, 0.5201], ["N", 0.5219, 0.3387, 0.4281], ["O", 0.6677, 0.5605, 0.6209], ["O", 0.9016, 0.99, 0.8997], ["N", 0.5575, 0.1586, 0.4672], ["Nb", 0.318, 0.5137, 0.6448], ["N", 0.4225, 0.4463, 0.2674], ["Nb", 0.9714, 0.9138, 0.4226], ["Nb", 0.2195, 0.0507, 0.3185], ["O", 0.0474, 0.7771, 0.8997], ["N", 0.5364, 0.6312, 0.3576], ["N", 0.3453, 0.2746, 0.5226], ["N", 0.3572, 0.1316, 0.6585], ["O", 0.0997, 0.717, 0.4004], ["O", 0.2316, 0.4611, 0.7132], ["Nb", 0.2096, 0.6553, 0.5595], ["O", 0.7011, 0.7876, 0.5793], ["O", 0.951, 0.2412, 0.3199], ["Nb", 0.6774, 0.3386, 0.4765], ["Nb", 0.8508, 0.0018, 0.7178], ["N", 0.7194, 0.6936, 0.2682], ["Nb", 0.2694, 0.2236, 0.6499], ["O", 0.7427, 0.8644, 0.464], ["O", 0.072, 0.4639, 0.5423], ["Nb", 0.4603, 0.4071, 0.4829], ["N", 0.251, 0.8978, 0.3208], ["O", 0.3185, 0.8123, 0.5849], ["O", 0.9056, 0.0311, 0.5446], ["Nb", 0.7332, 0.931, 0.5347], ["O", 0.021, 0.5887, 0.6819], ["O", 0.524, 0.8259, 0.5309], ["O", 0.9973, 0.9672, 0.7312], ["O", 0.5098, 0.0619, 0.3666], ["N", 0.8359, 0.3628, 0.7773], ["Nb", 0.0313, 0.1639, 0.5885], ["O", 0.8459, 0.5295, 0.5148], ["Nb", 0.4436, 0.1115, 0.721], ["Nb", 0.5197, 0.0096, 0.5099], ["O", 0.6532, 0.4544, 0.3193], ["Nb", 0.0125, 0.7308, 0.6454], ["O", 0.5019, 0.7276, 0.438], ["Nb", 0.6403, 0.7006, 0.642], ["N", 0.0589, 0.9174, 0.3624], ["O", 0.9059, 0.4321, 0.2659], ["O", 0.0194, 0.8031, 0.2632], ["O", 0.1322, 0.6291, 0.2928], ["Nb", 0.2321, 0.1002, 0.5193], ["N", 0.31, 0.6927, 0.3809], ["O", 0.7373, 0.4437, 0.7046], ["O", 0.8311, 0.7589, 0.8175], ["O", 0.0493, 0.6363, 0.587], ["O", 0.9248, 0.7639, 0.4645], ["O", 0.9008, 0.2137, 0.8657], ["N", 0.1255, 0.3754, 0.245], ["O", 0.7717, 0.541, 0.7921], ["Nb", 0.9812, 0.11, 0.332], ["O", 0.1334, 0.7309, 0.503], ["N", 0.6899, 0.0584, 0.5129], ["N", 0.4741, 0.6633, 0.649], ["O", 0.5085, 0.3215, 0.7475], ["O", 0.729, 0.0509, 0.7241], ["O", 0.9522, 0.1101, 0.6595], ["O", 0.6384, 0.0231, 0.2706], ["O", 0.7158, 0.2089, 0.6597], ["O", 0.6299, 0.3244, 0.8562], ["N", 0.9038, 0.7016, 0.7084], ["O", 0.3813, 0.1716, 0.3396], ["Nb", 0.0966, 0.7414, 0.3288], ["N", 0.2664, 0.6335, 0.4873], ["Nb", 0.1677, 0.4205, 0.4921], ["O", 0.9735, 0.4545, 0.3611], ["O", 0.9524, 0.2005, 0.7534], ["Nb", 0.4455, 0.6594, 0.5086], ["O", 0.9369, 0.0485, 0.3997], ["Nb", 0.3363, 0.9639, 0.6257], ["Nb", 0.8673, 0.7892, 0.303], ["Nb", 0.9344, 0.696, 0.8416], ["Nb", 0.1341, 0.0244, 0.7764], ["O", 0.5719, 0.3214, 0.6317], ["N", 0.7555, 0.8333, 0.6925], ["Nb", 0.7203, 0.152, 0.5932], ["Nb", 0.655, 0.8017, 0.3983], ["N", 0.2309, 0.4575, 0.3376], ["N", 0.3336, 0.4703, 0.454], ["Nb", 0.0454, 0.444, 0.2942], ["O", 0.0797, 0.0133, 0.4762], ["N", 0.1567, 0.1855, 0.323], ["N", 0.6255, 0.595, 0.718], ["O", 0.1104, 0.2674, 0.5242], ["O", 0.8376, 0.3212, 0.4815], ["N", 0.1138, 0.1347, 0.8264], ["O", 0.6141, 0.1853, 0.7529], ["O", 0.3005, 0.0874, 0.4451], ["Nb", 0.5745, 0.5503, 0.3009], ["N", 0.1511, 0.1104, 0.5898], ["H", 0.6387, 0.9454, 0.2657], ["H", 0.3263, 0.9038, 0.3015], ["H", 0.074, 0.3099, 0.2173], ["H", 0.0804, 0.8836, 0.2472], ["H", 0.1166, 0.8576, 0.8895], ["H", 0.7652, 0.4941, 0.885], ["H", 0.8907, 0.2719, 0.8435], ["H", 0.1656, 0.227, 0.8152]]}, "structure_after_r2scan": {"lattice_angstrom": [[12.271, 0.0, 0.0], [-6.135, 10.627, 0.0], [0.0, 0.0, 25.727]], "sites_fractional": [["Mo", 0.1017, 0.6638, 0.0719], ["Te", 0.7681, 0.3237, 0.0004], ["Te", 0.7651, 0.3205, 0.1426], ["Mo", 0.2721, 0.9906, 0.0719], ["Te", 0.9323, 0.6548, 0.0029], ["Te", 0.9329, 0.6563, 0.1427], ["Mo", 0.1007, 0.1595, 0.0713], ["Te", 0.7663, 0.8215, 0.0002], ["Te", 0.7668, 0.8238, 0.1426], ["Mo", 0.2708, 0.4893, 0.0722], ["Te", 0.9347, 0.1588, 0.0014], ["Te", 0.9336, 0.1561, 0.1419], ["Mo", 0.429, 0.8179, 0.0718], ["Te", 0.1008, 0.4916, 0.0035], ["Te", 0.0998, 0.4939, 0.1389], ["Mo", 0.4337, 0.3196, 0.0709], ["Te", 0.1006, 0.9891, 0.0034], ["Te", 0.0995, 0.9892, 0.1397], ["Mo", 0.6008, 0.6599, 0.0721], ["Te", 0.2682, 0.3232, 0.001], ["Te", 0.2713, 0.3208, 0.1406], ["Mo", 0.7718, 0.989, 0.0709], ["Te", 0.4335, 0.6551, 0.0015], ["Te", 0.4334, 0.6556, 0.143], ["Mo", 0.6014, 0.1596, 0.0707], ["Te", 0.268, 0.8241, 0.001], ["Te", 0.2683, 0.8252, 0.1432], ["Mo", 0.7701, 0.4878, 0.0724], ["Te", 0.4346, 0.1558, 0.0002], ["Te", 0.4367, 0.1569, 0.1421], ["Mo", 0.9284, 0.819, 0.0717], ["Te", 0.6029, 0.491, 0.0029], ["Te", 0.6015, 0.4895, 0.1405], ["Mo", 0.9295, 0.3205, 0.0719], ["Te", 0.6002, 0.9877, 0.0027], ["Te", 0.601, 0.989, 0.1385], ["Nb", 0.9006, 0.3146, 0.4172], ["O", 0.9145, 0.943, 0.2848], ["O", 0.0776, 0.3755, 0.4365], ["Nb", 0.804, 0.4262, 0.333], ["O", 0.5343, 0.0555, 0.5798], ["O", 0.7084, 0.2862, 0.5522], ["N", 0.163, 0.3257, 0.6291], ["N", 0.443, 0.9796, 0.6858], ["O", 0.7927, 0.1527, 0.3948], ["Nb", 0.8177, 0.2365, 0.7255], ["Nb", 0.4547, 0.1573, 0.4119], ["O", 0.2376, 0.0132, 0.2507], ["N", 0.7838, 0.3896, 0.4056], ["Nb", 0.7988, 0.7228, 0.7444], ["Nb", 0.1009, 0.3055, 0.7007], ["O", 0.3057, 0.0144, 0.5508], ["Nb", 0.6646, 0.0822, 0.3388], ["Nb", 0.0122, 0.4504, 0.6164], ["Nb", 0.2628, 0.7447, 0.4333], ["O", 0.8431, 0.5626, 0.8886], ["Nb", 0.9822, 0.6972, 0.52], ["O", 0.2013, 0.5704, 0.6287], ["O", 0.8459, 0.9805, 0.7952], ["O", 0.9136, 0.6255, 0.3299], ["O", 0.5563, 0.5818, 0.5105], ["O", 0.0157, 0.6357, 0.7953], ["O", 0.9561, 0.7671, 0.5818], ["Nb", 0.2665, 0.3499, 0.286], ["O", 0.0906, 0.8907, 0.8138], ["N", 0.1836, 0.8758, 0.6524], ["O", 0.8678, 0.4599, 0.6113], ["O", 0.8183, 0.7851, 0.3753], ["O", 0.4002, 0.898, 0.458], ["Nb", 0.5743, 0.4338, 0.6831], ["O", 0.7213, 0.2497, 0.3159], ["Nb", 0.6779, 0.3615, 0.7881], ["Nb", 0.7113, 0.4402, 0.5829], ["O", 0.738, 0.0107, 0.6048], ["N", 0.4124, 0.405, 0.6493], ["O", 0.6732, 0.9201, 0.3606], ["O", 0.3361, 0.5539, 0.5623], ["O", 0.2032, 0.2056, 0.7114], ["N", 0.9757, 0.3606, 0.6848], ["O", 0.9194, 0.2657, 0.5888], ["O", 0.321, 0.0659, 0.7632], ["Nb", 0.9145, 0.5334, 0.7362], ["Nb", 0.9561, 0.0972, 0.8459], ["Nb", 0.3733, 0.5614, 0.3846], ["N", 0.624, 0.4207, 0.5184], ["N", 0.5306, 0.333, 0.4267], ["O", 0.6808, 0.5665, 0.6173], ["O", 0.9307, 0.0052, 0.8998], ["N", 0.5709, 0.1553, 0.4687], ["Nb", 0.3335, 0.5187, 0.6446], ["N", 0.4408, 0.4347, 0.2664], ["Nb", 0.984, 0.9214, 0.422], ["Nb", 0.2355, 0.0349, 0.3175], ["O", 0.0566, 0.7785, 0.9009], ["N", 0.5505, 0.6205, 0.3599], ["N", 0.3555, 0.277, 0.5236], ["N", 0.3759, 0.1405, 0.6544], ["O", 0.0969, 0.6837, 0.4018], ["O", 0.248, 0.4634, 0.7126], ["Nb", 0.2277, 0.6631, 0.5579], ["O", 0.7133, 0.7908, 0.5789], ["O", 0.9555, 0.2186, 0.3082], ["Nb", 0.6925, 0.333, 0.4765], ["Nb", 0.8641, 0.0058, 0.7211], ["N", 0.7376, 0.6788, 0.2701], ["Nb", 0.2787, 0.2248, 0.6461], ["O", 0.7586, 0.8658, 0.4636], ["O", 0.0896, 0.4712, 0.5428], ["Nb", 0.4739, 0.4037, 0.4817], ["N", 0.2578, 0.8761, 0.335], ["O", 0.3398, 0.82, 0.5822], ["O", 0.9208, 0.0377, 0.5411], ["Nb", 0.7466, 0.9323, 0.534], ["O", 0.0359, 0.5946, 0.6803], ["O", 0.5416, 0.8282, 0.529], ["O", 0.0097, 0.972, 0.7305], ["O", 0.5247, 0.0553, 0.3715], ["N", 0.8491, 0.3701, 0.7766], ["Nb", 0.033, 0.1651, 0.5894], ["O", 0.8584, 0.5349, 0.5165], ["Nb", 0.4593, 0.1201, 0.7185], ["Nb", 0.5301, 0.0025, 0.5097], ["O", 0.6612, 0.4421, 0.3226], ["Nb", 0.0297, 0.7373, 0.6447], ["O", 0.5155, 0.7279, 0.437], ["Nb", 0.6539, 0.7083, 0.644], ["N", 0.0738, 0.9243, 0.3645], ["O", 0.9068, 0.419, 0.262], ["O", 0.0414, 0.788, 0.2688], ["O", 0.1439, 0.6047, 0.2916], ["Nb", 0.2407, 0.1027, 0.5192], ["N", 0.3187, 0.6797, 0.3803], ["O", 0.7556, 0.4497, 0.7013], ["O", 0.8471, 0.7633, 0.817], ["O", 0.0676, 0.6438, 0.5862], ["O", 0.9454, 0.7733, 0.4657], ["O", 0.9294, 0.2307, 0.8675], ["N", 0.1473, 0.375, 0.2426], ["O", 0.7806, 0.5481, 0.7867], ["Nb", 0.9963, 0.0958, 0.3238], ["O", 0.1506, 0.7334, 0.5015], ["N", 0.7036, 0.0596, 0.5121], ["N", 0.4875, 0.6715, 0.6489], ["O", 0.5219, 0.3273, 0.7434], ["O", 0.741, 0.0555, 0.7243], ["O", 0.9661, 0.1176, 0.6614], ["O", 0.6147, 0.0033, 0.2739], ["O", 0.7314, 0.2131, 0.6587], ["O", 0.6403, 0.3332, 0.8533], ["N", 0.9197, 0.7102, 0.7059], ["O", 0.3943, 0.157, 0.341], ["Nb", 0.1074, 0.7112, 0.3291], ["N", 0.2847, 0.6385, 0.487], ["Nb", 0.183, 0.4235, 0.493], ["O", 0.9778, 0.4301, 0.3563], ["O", 0.965, 0.2078, 0.7533], ["Nb", 0.461, 0.6584, 0.5072], ["O", 0.9505, 0.0526, 0.3936], ["Nb", 0.3514, 0.9702, 0.625], ["Nb", 0.8836, 0.7755, 0.305], ["Nb", 0.9449, 0.6967, 0.8445], ["Nb", 0.1488, 0.0277, 0.7756], ["O", 0.5937, 0.3292, 0.6296], ["N", 0.765, 0.8356, 0.6957], ["Nb", 0.7335, 0.1567, 0.5919], ["Nb", 0.6683, 0.7952, 0.3986], ["N", 0.2442, 0.434, 0.341], ["N", 0.3496, 0.4724, 0.4545], ["Nb", 0.0426, 0.4189, 0.2872], ["O", 0.0915, 0.0277, 0.4753], ["N", 0.1724, 0.17, 0.3104], ["N", 0.6411, 0.5964, 0.7134], ["O", 0.1221, 0.273, 0.5262], ["O", 0.8516, 0.3175, 0.4832], ["N", 0.1335, 0.1464, 0.8223], ["O", 0.6294, 0.1941, 0.7506], ["O", 0.3078, 0.0765, 0.4472], ["Nb", 0.5881, 0.5409, 0.3023], ["N", 0.1568, 0.1136, 0.5898], ["H", 0.6422, 0.981, 0.2424], ["H", 0.3355, 0.8806, 0.3181], ["H", 0.11, 0.3261, 0.209], ["H", 0.1053, 0.8643, 0.2503], ["H", 0.1131, 0.8683, 0.8974], ["H", 0.7664, 0.4811, 0.8839], ["H", 0.9212, 0.29, 0.8454], ["H", 0.1966, 0.2391, 0.8157]]}, "definitions": "The barrier for holes is the channel's valence edge less the insulator's, and that for electrons is the insulator's conduction edge less the channel's. By our own rule, the glass's valence edge passes over one filled level for every 20 anions, which in oxides usually puts it 0.2 to 0.7 eV under the highest, and with nitrogen can put it further. Its conduction edge passes over up to as many empty levels that are spread over fewer than ten atoms.", "run_times": ["r²SCAN and HSE06 on the channel in our DFT code, 2 runs (3 to 12 atoms): 17 to 235 s each on 16 vCPUs (AMD EPYC, Intel Xeon).", "melt, quench and vibrations of the glass with PET-MAD, 6 runs (102 atoms): 967 to 1,585 s each on 4 vCPUs (AMD EPYC, Intel Xeon).", "r²SCAN relaxation of the glass in our DFT code, 6 runs (102 atoms): 136 to 446 s each on 16 vCPUs (AMD EPYC).", "levels of the glass in our DFT code, once with HSE06 and twice with dielectric-dependent PBE0, 6 runs (102 atoms): 248 to 392 s each on 16 vCPUs (AMD EPYC).", "melt and quench of the film with PET-MAD, 16 runs (151 atoms): 1,880 to 4,474 s each on 4 vCPUs (AMD EPYC).", "relaxation of the sheet on the film with PET-MAD and D3, 16 runs (187 atoms): 391 to 806 s each on 4 vCPUs (AMD EPYC).", "r²SCAN+rVV10 relaxation of the stack in our DFT code, 16 runs (187 atoms): 112 to 681 s each on 16 vCPUs (AMD EPYC, Intel Xeon)."]}